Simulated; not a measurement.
{"formula": "Cd", "space_group": "P6_3/mmc", "property": "relaxed structure and ground state", "method": {"name": "r²SCANh", "program": "dft", "in_general": "The crystal is relaxed with density functional theory in a plane-wave PAW code, using r²SCANh, a hybrid of r²SCAN with a tenth of exact exchange, with spin. DFT starts from a learned potential's guess (PET-MAD or PET-OMat) where that lies near the starting structure, and from the starting structure too where the guess goes far. A few collinear magnetic orders are tried wherever a moment survives, and the relaxation keeps the starting symmetry unless such an order lowers it. All this is at 0 K, for perfectly ordered crystals, without zero-point energy, spin–orbit coupling, a Hubbard U or long-range dispersion forces. Here r²SCAN relaxes each crystal first and searches its magnetic orders. r²SCANh then relaxes it again on a coarser k-mesh, and its energy is corrected to the usual mesh by the change that r²SCAN shows between the two. That leaves an error of about 2 meV per atom in an insulator, and up to 20 in a metal. Where both functionals give a crystal no moments and a gap of over 0.15 eV, and r²SCAN shows that the coarser mesh displaces its structure, that is corrected in the same way."}, "notes": ["r²SCANh began from r²SCAN's result, and ran on a coarser k-mesh. Its energy is corrected to the usual mesh by the change that r²SCAN shows between the two, which in a metal leaves it uncertain by 5 to 20 meV per atom."], "values": {"volume_Å3_per_atom": 21.69, "density_g_per_cm3": 8.61, "formation_energy_eV_per_atom": 0.0, "band_gap_eV": 0.0, "magnetic_order": "none"}, "structure": {"cell": {"a": 2.985, "c": 5.621}, "sites": [["Cd", "2c", "1/3", "2/3", 0.25]], "relaxed_in": "r²SCANh", "starting_structure": "a measured one from the Crystallography Open Database", "before_relaxation": {"space_group": "P6_3/mmc", "cell": {"a": 2.979, "c": 5.618}, "sites": [["Cd", "2c", "1/3", "2/3", 0.25]]}}, "measured": ["Measured at an unlisted temperature: a = 2.979 Å and c = 5.618 Å (Wyckoff, Crystal Structures, volume 1, 1963; COD 9008490). The relaxed volume is 0.5% larger."], "notes_on_the_results": {"notes": ["Relaxed Cd: space group P6_3/mmc, 2 atoms in the primitive cell, 21.69 Å³ per atom, 8.61 g/cm³", "Neighbours: Cd has 12 Cd (6 at 2.99 and 6 at 3.30 Å) [anticuboctahedron].", "Formation energy: 0.000 eV per atom, from hcp Cd (space group P6_3/mmc).", "Magnetism: no moments. No lower state with moments came from a search in r²SCAN.", "r²SCAN had relaxed the crystal to 22.12 Å³ per atom.", "Band gap (r²SCANh): none, so it is a metal."]}, "run_times": {"this_calculation": ["r²SCAN single point, 5 runs (2 atoms): from 1 s (1,183 k-points) to 10 s (1,372 k-points, spin-polarised, light settings) on 4 vCPUs, summing to 21 s.", "r²SCAN relaxation, 2 runs (2 atoms, 9 steps): 37 s (2,601 k-points) and 58 s (5,819 k-points) on 4 vCPUs (Intel Xeon).", "r²SCANh relaxation (2 atoms, 1,183 k-points, 7 steps): 3.2 min on 16 vCPUs (AMD EPYC).", "Together these used 59 vCPU-minutes."]}}